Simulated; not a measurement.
{"formula": "LaRh3As2", "space_group": "C2/m", "property": "electric field gradients and quadrupole couplings", "method": {"name": "r²SCAN", "program": "dft", "known_error": "In our tests on 74 crystals, 83 quadrupole couplings of various elements lay typically 10% from the measured ones, and within 25% four times in five, though small ones can be far off."}, "notes": ["The gradients are for atoms at rest. Vzz is the tensor's principal value of largest size. A coupling is the size of eQVzz/h, for the isotope's tabulated quadrupole moment Q (Stone, IAEA, INDC(NDS)-0833, 2021). A site's number counts its element's sites in the structure's order."], "values": {"sites": {"La1": {"Vzz_1e21_V_per_m2": -11.8, "asymmetry": 0.23, "isotope": "139La", "quadrupole_coupling_size_MHz": 58.9, "highest_NQR_line_MHz": 12.6}, "La2": {"Vzz_1e21_V_per_m2": -4.01, "asymmetry": 0.51, "isotope": "139La", "quadrupole_coupling_size_MHz": 20.0, "highest_NQR_line_MHz": 4.16}, "Rh1": {"Vzz_1e21_V_per_m2": 4.15, "asymmetry": 0.22}, "Rh2": {"Vzz_1e21_V_per_m2": -3.68, "asymmetry": 0.19}, "Rh3": {"Vzz_1e21_V_per_m2": -2.2, "asymmetry": 0.21}, "Rh4": {"Vzz_1e21_V_per_m2": -1.42, "asymmetry": 0.44}, "Rh5": {"Vzz_1e21_V_per_m2": -4.21, "asymmetry": 0.34}, "As1": {"Vzz_1e21_V_per_m2": -4.12, "asymmetry": 0.22, "Vzz_axis": "towards a neighbouring Rh", "isotope": "75As", "quadrupole_coupling_size_MHz": 31.0, "highest_NQR_line_MHz": 15.6}, "As2": {"Vzz_1e21_V_per_m2": 4.92, "asymmetry": 0.57, "Vzz_axis": "along b", "isotope": "75As", "quadrupole_coupling_size_MHz": 37.0, "highest_NQR_line_MHz": 19.5}, "As3": {"Vzz_1e21_V_per_m2": -3.41, "asymmetry": 0.4, "Vzz_axis": "along b", "isotope": "75As", "quadrupole_coupling_size_MHz": 25.7, "highest_NQR_line_MHz": 13.2}}}, "structure": {"cell": {"a": 16.469, "b": 4.034, "c": 9.953, "beta": 107.24}, "sites": [["La", "2a", 0, 0, 0], ["La", "4i", 0.1568, 0, 0.6996], ["Rh", "2d", 0, 0.5, 0.5], ["Rh", "4i", 0.0458, 0, 0.3315], ["Rh", "4i", 0.2205, 0, 0.3942], ["Rh", "4i", 0.322, 0, 0.0429], ["Rh", "4i", 0.3724, 0, 0.7926], ["As", "4i", 0.1968, 0, 0.1291], ["As", "4i", 0.3616, 0, 0.5479], ["As", "4i", 0.4643, 0, 0.2242]], "relaxed_in": "r²SCAN", "starting_structure": "a calculated one from the Alexandria database"}, "ground_state": {"method": "r²SCAN", "program": "dft", "energy_above_hull_meV_per_atom": 0, "magnetic_order": "none"}, "notes_on_the_results": {"notes": ["By Löwdin's projections, As1's p orbital along the axis of Vzz holds 1.20 electrons, and the two across it 1.18 each on average; As2's p orbital along the axis of Vzz holds 1.17 electrons, and the two across it 1.16 each on average; As3's p orbital along the axis of Vzz holds 1.20 electrons, and the two across it 1.18 each on average. These counts move charge from anions to cations, so they compare only between sites with like neighbours, and to about 0.03 electron. In our tests an imbalance of under 0.2 electron followed the gradient poorly.", "At La1, La2, Rh1, Rh2, Rh3, Rh4 and Rh5, a coarser mesh of k-points may change the gradient by up to a quarter, or by 0.04 × 10²¹ V/m² where it is small."]}, "run_times": {"this_property": ["r²SCAN single point with electric field gradients, 2 runs (18 atoms): 28 s (288 k-points) and 59 s (768 k-points) on 16 vCPUs (AMD EPYC).", "r²SCAN single point (18 atoms, 288 k-points): 38 s on 16 vCPUs (AMD EPYC).", "Together these used 33 vCPU-minutes."]}}